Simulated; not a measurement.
{"formula": "Ta2Pd9Al", "space_group": "P4/mmm", "property": "orbital make-up of the electronic states", "method": {"name": "r²SCAN, with Löwdin's projections of the states", "program": "our DFT code", "known_error": "In our tests on 61 crystals, our DFT code and VASP agreed within 0.05 eV on a centre and 1 point on a share nine times in ten, but another choice of orbitals often changes a share by 10 to 60% of itself, and typically moves a centre by 0.1 eV, or by 0.3 for an early metal's d and 0.7 for a metal's p."}, "notes": ["Our DFT code projects the states on free atoms' orbitals, made orthogonal by Löwdin's method, and our own script averages over energy, so counts and shares are approximate.", "A shell's centre is the mean energy of the middle 80% of its filled states, over all its element's atoms, and its marks are the means around their 10% and 90% points. Its count includes its share of the bonds, so a formally empty shell has one too.", "Energies are from the Fermi level, and states are counted down to −12 eV, or −17 for Ta 5d and Al 3p. A shell may have gaps between its marks, so its centre is a mean and needn't be a level. Weight in a distant band can pull a mark far out, and the centre too.", "Densities of states are of both spins, and are converged to about 5%, except beside narrow peaks and in dips. Those at the Fermi level are averaged over about 0.1 eV, so beside a steep edge they take in its tail.", "The rest of the states lies in shells that aren't named, such as most elements' outer s, or in no orbital, as between the atoms. Most metals' empty p shells aren't projected on, so their neighbours' counts and shares take in part of that weight.", "These states are calculated without spin–orbit coupling, which would split Ta 5d."], "structure": {"cell": {"a": 3.914, "c": 11.754}, "sites": [["Ta", "2g", 0, 0, 0.3266], ["Pd", "1c", 0.5, 0.5, 0], ["Pd", "2e", 0, 0.5, 0.5], ["Pd", "2h", 0.5, 0.5, 0.335], ["Pd", "4i", 0, 0.5, 0.1679], ["Al", "1a", 0, 0, 0]], "relaxed_in": "r²SCAN", "starting_structure": "a calculated one from the Alexandria database"}, "values": {"filled_shells": {"Ta 5d": {"electrons_per_atom": 3.6, "centre_eV": -4.08, "lower_mark_eV": -6.4, "upper_mark_eV": -1.1}, "Pd 4d": {"electrons_per_atom": 9.2, "centre_eV": -4.05, "lower_mark_eV": -6.1, "upper_mark_eV": -2.0}, "Al 3p": {"electrons_per_atom": 2.1, "centre_eV": -4.23, "lower_mark_eV": -6.7, "upper_mark_eV": -0.7}}, "states_at_the_fermi_level_per_eV_per_atom": 0.63, "mean_states_per_eV_per_atom_in_ranges_from_the_fermi_level": {"−1.5 to 0 eV": 0.32, "−0.3 to 0 eV": 0.28, "0 to 0.3 eV": 1.07, "0 to 1.5 eV": 0.9}, "shares_at_the_fermi_level_percent": {"Ta 5d": 48, "Pd 4d": 30, "Al 3p": 10, "the rest": 13}, "states_at_the_fermi_level_per_eV_per_atom_of_its_element": {"Ta 5d": 1.81, "Pd 4d": 0.25, "Al 3p": 0.73}}, "ground_state": {"method": "r²SCAN", "program": "our DFT code", "energy_above_hull_meV_per_atom": 49, "magnetic_order": "none"}, "notes_on_the_results": {"notes": ["Within 1.5 eV of the Fermi level the density of states, per eV and atom and averaged over about 0.1 eV, is highest (1.36) at +0.70 eV. It stays above half of that from +0.03 to +0.88 eV. Within 1.5 eV of the Fermi level it is lowest (0.066) at −0.65 eV."]}, "run_times": {"this_property": ["Our DFT code, r²SCAN single point with density of states (12 atoms, 243 k-points, 1,734-point k-mesh for the density of states): 42 s on 16 vCPUs (Intel Xeon)."]}}